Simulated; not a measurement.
{"formula": "C12H8FeN10", "space_group": "C2/m", "property": "refractive index and optical absorption", "method": {"name": "r²SCAN+rVV10 by independent particles, moved to HSE06's gap, without excitons, local fields, phonons or spin–orbit coupling", "program": "dft"}, "notes": ["Local fields would lower the index and the absorption most for light polarised perpendicular to its chains.", "The onsets share the error of HSE06's gap. In our tests on eight compounds of Cr, Fe, Co or Ni without moments, HSE06's gap was always wider than the measured one, by 0.5 to 2.3 eV, about as much as it lay above plain r²SCAN's.", "The remaining notes are on the crystal's structure and ground state.", "The gap in r²SCAN+rVV10 is typically 20 to 30% too narrow, by our tests."], "caution": "Some of these results are doubtful; see the notes after them.", "values": {"refractive_index_at_long_wavelengths": 1.85, "electronic_permittivity": 3.43, "refractive_index_at_589_nm": 1.93, "refractive_index_at_589_nm_by_polarisation": {"perpendicular to the ab plane": 1.82, "along b": 1.92, "along a": 2.05}, "birefringence_at_long_wavelengths": 0.123, "birefringence_at_589_nm": 0.231, "abbe_number": 10, "onset_of_direct_absorption_at_1_per_μm_eV": 3.03, "onset_above_band_gap_eV": 0.13, "onset_of_direct_absorption_at_10_per_μm_eV": 3.09, "direct_absorption_at_589_nm_per_μm": 0, "efficiency_of_an_ideal_solar_cell_0.5_μm_thick_by_direct_absorption_percent": 4.2}, "structure": {"cell": {"a": 16.373, "b": 7.068, "c": 6.186, "beta": 106.56}, "sites": [["Fe", "2a", 0, 0, 0], ["C", "4i", 0.1249, 0, 0.7529], ["C", "4i", 0.2048, 0, 0.7173], ["C", "4i", 0.2586, 0, 0.1149], ["C", "4i", 0.2746, 0, 0.9059], ["C", "8j", 0.0541, 0.3427, 0.3058], ["N", "4i", 0.114, 0, 0.9596], ["N", "4i", 0.1809, 0, 0.1418], ["N", "4i", 0.4187, 0, 0.5894], ["N", "8j", 0.0336, 0.1967, 0.2207], ["H", "4i", 0.0673, 0, 0.6141], ["H", "4i", 0.2092, 0, 0.5454], ["H", "4i", 0.3101, 0, 0.2708], ["H", "4i", 0.3393, 0, 0.895]], "relaxed_in": "r²SCAN+rVV10", "starting_structure": "a measured one from the Crystallography Open Database"}, "ground_state": {"method": "r²SCAN+rVV10", "program": "dft", "energy_above_hull_meV_per_atom": 322, "magnetic_order": "none"}, "notes_on_the_results": {"notes": ["The shift to HSE06's gap, of 1.29 eV, is probably set by d or f levels. It would then be false for the other transitions, and this spectrum far from the real one.", "Every transition is moved up by 1.29 eV, which makes the least direct gap 2.94 eV, as in HSE06. The band gap in HSE06 is 2.90 eV, and without phonons nothing is absorbed between the two.", "The transition across r²SCAN+rVV10's least direct gap, at Γ, is forbidden or nearly so: its Kane energy 2|p|²/m is under 0.01 eV. The first transition at that point whose mean Kane energy is 1 eV or more lies 2.73 eV higher.", "Some polarisation reaches 1 per μm at 3.02 eV, and at 4.25 eV all of them do, a spread of 1.23 eV. The first polarisation lies at 5° from a and the last at 53° from c, 58° apart.", "Up to 10 eV, the mean ε₂, smoothed, has peaks of 2.2 at 3.3 eV, 5.9 at 6.4 eV, 3.8 at 7.0 eV and 3.7 at 7.7 eV.", "Sunlight (AM1.5G) offers 2.4 mA/cm² above the band gap of 2.90 eV, of which a film 500 nm thick on a mirror, with no reflection at its front, absorbs 1.8. With only the radiative loss of a perfect absorber with that gap, a film's efficiency would be 4.2%.", "If this gap lies between the filled and the empty d levels of Fe, HSE06 may overstate it, since in pyrite it sets such levels over 1 eV farther apart than GW does (Zhang and Jiang, 2021, Front. Chem. 9, 747972). The onsets would then be too high, and the index too low.", "The remaining notes are on the crystal's structure and ground state.", "Its volume ends 12% smaller than in the measured structure from which it began. The calculation leaves out thermal and zero-point expansion.", "An atom of Fe has a shortest bond of 1.92 Å, against 2.15 in the starting structure. So it may have ended in a lower spin state than the real crystal's, and then the structure, moments and gap aren't the real one's."], "on_the_method": {"known_error": "In our test on pyrite, in which so large a shift was set by d levels, this method put the edge of absorption over 1 eV too high."}}, "run_times": {"this_property": ["HSE06 single point with band energies (31 atoms, 32 k-points, bands at 4 k-points): 34 s on 16 vCPUs (AMD EPYC).", "r²SCAN+rVV10 single point with independent-particle optics, 2 runs (31 atoms, 48 k-points): 16 s (1 k-point for the optics, 47 empty bands) and 3.4 min (85 empty bands) on 16 vCPUs (AMD EPYC).", "Together these used 68 vCPU-minutes."]}}